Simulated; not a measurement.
{"formula": "PdPt2B", "space_group": "Cmcm", "property": "relaxed structure and formation energy", "method": {"name": "r²SCAN", "program": "our DFT code", "known_error": "On alloys and other crystals with few anions or none in our tests, it missed measured formation enthalpies by 0.05 eV per atom and volumes by 1.5% on average. Its competing phases and elements may have used one too. Put on one zero, their energies agreed within 0.13 meV per atom in nine of ten, but about one magnetic run in fifty ended in another state."}, "notes": ["A learned potential took the relaxation's first steps, and DFT finished it. No distortion of lower symmetry was looked for, except any that an order of spins or orbitals brings, so the crystal may be unstable against one.", "The values with spin–orbit coupling rest on a further run, with no atom moved. All the others leave it out. In our tests on six compounds, our DFT code and VASP differed by 0.01 eV per atom on average in the coupling's effect on the formation energy.", "The hull is built from a list of measured and predicted phases of these elements, in the same method. Most of those were relaxed by a learned potential and then loosely by DFT, which in a few left the potential's cell as it was.", "In our tests the cohesive energies of 22 transition metals missed by 0.4 eV per atom on average, and a compound carries its elements' errors in proportion.", "The states at the Fermi level are averaged over about 0.1 eV."], "caution": "Some of these results are doubtful; see the notes after them.", "values": {"formation_energy_eV_per_atom": -0.246, "energy_above_hull_meV_per_atom": 6, "cohesive_energy_eV_per_atom": 5.66, "band_gap_eV": 0.0, "states_at_fermi_level_per_eV_per_atom": 0.42, "unenhanced_sommerfeld_coefficient_mJ_per_K2_per_mol_of_atoms": 0.99, "density_g_per_cm3": 15.76, "volume_Å3_per_atom": 13.37, "magnetic_order": "none", "formation_energy_with_spin_orbit_eV_per_atom": -0.225, "band_gap_with_spin_orbit_eV": 0.0, "states_at_fermi_level_with_spin_orbit_per_eV_per_atom": 0.42, "dimensions_of_bonding": 3, "is_polar": false, "nearest_neighbours_Å": {"Pt–B": 2.22, "Pd–B": 2.27}, "neighbours": {"Pd": "1 B at 2.27 Å, 2 Pd at 2.74 Å and 8 Pt (4 at 2.80 and 4 at 2.84 Å)", "Pt": "3 B (2 at 2.22 and 1 at 2.23 Å), 4 Pt (1 at 2.72, 1 at 2.76 and 2 at 2.78 Å) and 4 Pd (2 at 2.80 and 2 at 2.84 Å)", "B": "6 Pt (4 at 2.22 and 2 at 2.23 Å) and 1 Pd at 2.27 Å"}, "lowest_mixture_of_other_formulas": [{"formula": "Pt3B", "space_group": "P222_1", "share_of_atoms": 0.571, "formation_energy_eV_per_atom": -0.238, "structure_is_by_analogy": true}, {"formula": "PdPtB", "space_group": "Pmn2_1", "share_of_atoms": 0.214, "formation_energy_eV_per_atom": -0.314, "structure_is_from": "Alexandria"}, {"formula": "Pd5B", "space_group": "P2_1/c", "share_of_atoms": 0.214, "formation_energy_eV_per_atom": -0.226, "structure_is_from": "the Materials Project"}], "energy_above_that_mixture_meV_per_atom": 6}, "structure": {"cell": {"a": 3.36, "b": 11.625, "c": 5.477}, "sites": [["Pd", "4c", 0, 0.002, 0.25], ["Pt", "8f", 0, 0.3452, -0.0016], ["B", "4c", 0, 0.8069, 0.25]], "relaxed_in": "r²SCAN", "before_relaxation": {"source": "a guess, made by putting other elements into another crystal's structure, and relaxing or resizing it with learned potentials", "space_group": "Cmcm", "cell": {"a": 3.415, "b": 11.443, "c": 5.514}, "sites": [["Pd", "4c", 0, 0.0017, 0.25], ["Pt", "8f", 0, 0.3443, 0.0004], ["B", "4c", 0, 0.808, 0.25]]}}, "notes_on_the_results": {"notes": ["The formation energy is relative to fcc Pd (ferromagnetic in r²SCAN, unlike the real metal; the moments lower it by about 10 meV per atom), fcc Pt and α-rhombohedral B.", "Learned potentials relaxed some other structures of this formula and put them higher, and DFT didn't calculate them, so one may still be lower. The nearest is in space group Pnma, and is estimated to lie about 15 meV per atom higher.", "The relaxed crystal is itself among the listed phases, one built by analogy with a form of Pt₂CuB.", "No lower state came from starting with parallel or opposed spins."]}, "run_times": {"relaxation_and_ground_state": ["The learned potential PET-MAD, first guess at the structure, which DFT may not use (8 atoms): 12 s on 4 vCPUs (AMD EPYC).", "Our DFT code, r²SCAN single point, 9 runs (8 atoms): from 9 s (360 k-points, light settings) to 22 s (360 k-points, spin-polarised, light settings) on 4 vCPUs (AMD EPYC), summing to 2.0 min.", "Our DFT code, r²SCAN single point, 4 runs (16 atoms, spin-polarised, light settings): from 13 s to 34 s (both of those: 200 k-points) on 16 vCPUs, summing to 94 s.", "Our DFT code, r²SCAN relaxation (8 atoms, 384 k-points, 7 steps): 13 s on 16 vCPUs (AMD EPYC).", "Our DFT code, r²SCAN single point with band energies (8 atoms, 525 k-points, bands at 333 k-points): 10 s on 16 vCPUs (AMD EPYC).", "Our DFT code, r²SCAN single point with density of states (8 atoms, 162 k-points, 1,296-point k-mesh for the density of states): 15 s on 4 vCPUs (AMD EPYC).", "Our DFT code, r²SCAN+SOC single point with density of states (8 atoms, 162 k-points, 1,296-point k-mesh for the density of states): 15 s on 16 vCPUs (AMD EPYC).", "Together these used 45 vCPU-minutes."]}}